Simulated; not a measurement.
{"material": "amorphous Al₅₈Si₃₅Ba₇ oxynitride with 40% N", "nominal_atomic_percent": {"Al": 24.51, "Ba": 2.96, "N": 23.1, "O": 34.65, "Si": 14.79}, "how_its_cells_were_made": "The learned potential PET-MAD-S 1.6 cooled 6 melts of about 99 atoms (starting temperature 3700 to 4300 K) at 82 to 95 K/ps, with its pressure corrected to DFT's, to 45% of their starting temperature, and then to 300 K in a few ps. VASP, in r²SCAN+rVV10 without spin, then relaxed each glass's atoms and volume at 0 K. Springs kept the hot anions from pairing. So fast a quench leaves more disorder than a real glass has, and the composition may really crystallise or unmix.", "cell": "Number 5 of 6. One cell's values scatter about the glass's.", "atoms_in_the_cell": {"Al": 25, "Ba": 2, "N": 23, "O": 35, "Si": 15}, "structure": {"method": "A learned potential's quench, last relaxed in r²SCAN+rVV10 by our DFT code.", "cubic_cell_side_angstrom": 10.559, "positions_angstrom": {"Al": [[10.46, 8.8, 0.7], [5.84, 4.27, 9.97], [10.55, 3.26, 6.54], [6.71, 1.2, 9.76], [4.89, 2.09, 7.51], [9.11, 10.16, 4.24], [7.29, 6.61, 5.44], [1.11, 9.85, 9.1], [7.77, 6.54, 1.98], [2.49, 2.05, 5.33], [0.77, 4.3, 4.11], [4.52, 0.67, 2.69], [2.49, 7.61, 5.65], [8.4, 4.15, 0.15], [1.72, 1.84, 8.0], [8.02, 4.84, 7.56], [3.6, 4.94, 4.63], [5.53, 7.52, 1.06], [2.86, 5.72, 0.17], [9.32, 1.94, 8.74], [7.73, 1.76, 6.54], [6.03, 3.2, 4.24], [5.05, 0.67, 5.21], [2.98, 9.44, 0.71], [0.32, 4.3, 9.38]], "Ba": [[0.55, 1.68, 1.37], [8.22, 8.61, 8.5]], "N": [[6.27, 8.2, 5.55], [3.1, 6.63, 4.33], [0.12, 8.27, 9.52], [4.9, 4.4, 3.46], [8.85, 3.18, 7.18], [6.77, 0.33, 0.87], [3.78, 0.56, 1.06], [6.84, 2.92, 0.29], [10.53, 5.76, 8.35], [2.62, 8.78, 2.39], [9.73, 3.11, 10.1], [5.21, 7.96, 2.79], [1.0, 5.57, 0.12], [5.9, 2.17, 5.9], [7.3, 8.0, 0.87], [9.03, 5.42, 1.35], [1.57, 8.96, 4.79], [8.66, 6.34, 6.58], [0.11, 7.64, 2.12], [2.64, 6.87, 9.24], [8.46, 1.15, 4.93], [3.67, 6.29, 1.67], [7.77, 0.96, 8.31]], "O": [[4.39, 8.24, 10.45], [0.8, 7.33, 6.42], [3.24, 1.92, 6.95], [3.86, 4.9, 6.38], [6.19, 5.66, 1.24], [0.92, 5.1, 2.67], [4.79, 10.28, 6.6], [8.47, 2.01, 2.33], [0.25, 4.87, 5.72], [2.58, 2.08, 9.58], [0.94, 1.82, 6.12], [2.34, 3.64, 4.55], [5.49, 10.19, 3.87], [7.7, 3.7, 4.19], [5.55, 8.45, 8.28], [3.62, 1.22, 4.23], [5.25, 3.68, 8.3], [10.53, 10.1, 3.14], [1.21, 9.68, 7.33], [2.97, 10.08, 9.34], [7.75, 9.44, 3.14], [0.3, 0.92, 8.78], [9.51, 9.23, 5.72], [5.86, 1.97, 2.83], [10.27, 2.94, 3.92], [9.16, 9.95, 0.76], [7.47, 6.93, 3.71], [3.72, 7.87, 6.95], [7.44, 4.91, 9.27], [5.03, 1.22, 9.11], [4.27, 4.33, 0.37], [4.98, 6.07, 8.69], [1.24, 9.95, 0.46], [1.03, 3.45, 8.0], [6.44, 5.27, 6.56]], "Si": [[6.31, 8.64, 3.84], [0.5, 9.04, 6.06], [3.57, 7.46, 2.93], [5.15, 8.73, 6.72], [0.07, 5.97, 1.61], [4.15, 7.58, 8.86], [10.3, 6.11, 6.74], [7.71, 9.55, 1.36], [3.62, 0.93, 9.99], [8.72, 2.47, 3.92], [5.05, 5.06, 7.4], [1.07, 8.81, 3.15], [6.99, 1.85, 1.62], [4.76, 5.02, 1.91], [0.92, 6.8, 9.33]]}}, "density": {"method": "The volume that VASP's r²SCAN+rVV10 gave after the learned potential's quench.", "known_error": "It was 4% from the measured density (root mean square) in 45 oxide glasses and dense films.", "g_per_cm3": 3.18}, "thermal_conductivity": {"method": "Calculated by the harmonic theory of Allen and Feldman, in r²SCAN+rVV10 without spin, by our plane-wave PAW DFT code. That relaxed the cell's atoms again at its volume, to 0.003 eV/Å, and found its force constants by perturbation theory, at 500 eV and Γ. They were interpolated to 4×4×4 wavevectors, with the long-ranged forces of the Born charges. A mode's diffusivity sums its couplings to the others by the heat flux, and we gave that sum's delta function a Gaussian's standard deviation of 1.6 meV, which is four spacings of the lower half of the modes. The modes have Bose–Einstein statistics, and the structure is frozen at every temperature. Anharmonicity, the long free paths of sound waves, any electrons' heat and a film's interfaces are left out.", "known_error": "It usually reads low, and it failed its check on films. For about 55 bulk oxide glasses at room temperature, it gave a median 0.8 of the measured value, and 0.65 to 1.1 for eight in ten. About a quarter of those were measured as diffusivities, which we multiplied by our own heat capacities. For 19 oxide and nitride films the median was 0.8 too, but that range was 0.5 to 1.6, and it predicted the changes between one laboratory's films no better than assuming none. In–Zn and In–Ga–Zn oxides read 0.45 to 0.75, and no oxide of Hf or Zr could be checked. Other temperatures are nearly unchecked, and the cold values can be much lower still, as Si₃N₄'s was at 100 K.", "at_300_k_w_per_m_k": 1.21, "along_x_y_and_z_at_300_k_w_per_m_k": [1.23, 1.03, 1.36], "by_temperature_w_per_m_k": {"100 K": 0.471, "150 K": 0.741, "200 K": 0.946, "250 K": 1.1, "300 K": 1.21, "400 K": 1.36, "500 K": 1.44, "600 K": 1.5}}, "dielectric_response": {"method": "Perturbation theory in r²SCAN+rVV10 by our DFT code, on a shifted 2×2×2 mesh, with the ions' part from the harmonic modes at Γ. One soft mode can dominate that part in a cell.", "known_error": "These weren't themselves checked against measurements. In 356 oxide cells both constants were a median 2% above those of a method in VASP, whose static constant erred by about 25% against measured oxides. That one was 1.6 to 1.8 times too high for five of nine films with much La or Zr, and only 0.4 to 0.6 of the four highest measured constants, those of Nb₂O₅, SrTa₂O₆, LaLuO₃ and a bismuth borate.", "electronic_dielectric_constant": 3.28, "static_dielectric_constant": 9.41, "mean_born_charges_e": {"Al": 2.7, "Ba": 2.7, "N": -2.25, "O": -1.95, "Si": 3.14}}, "run_times": ["r²SCAN+rVV10 relaxation, perturbation theory with a field and Allen–Feldman sums in our DFT code (100 atoms): 315 s on 16 vCPUs (AMD EPYC)."]}